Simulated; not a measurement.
{"what": "The passage of one Ru atom through graphene with a six-atom hole (one ring) whose 6 rim atoms each carry one F.", "series": ["Metals through graphene with a six-atom hole (one ring) whose 6 rim atoms each carry one F (the metal changes)", "Ru through openings in graphene (the opening changes)"], "method": "Plane-wave PAW DFT in our DFT code, with a smooth cutoff about 570 eV, Gaussian smearing of 0.05 eV, a dipole correction and a search for lower electronic states at each minimum and top. Structures, and every value that names no other method, are from r²SCAN+rVV10 on a shifted 2×2 k-mesh, at its own lattice constant. The values of HSE06+rVV10, rev-vdW-DF2, RPBE are single points at those structures, and not their own minima or saddles. HSE06's rVV10 has our DFT code's own fitted damping. RPBE has no dispersion. Each value under energies includes the change that r²SCAN+rVV10 gave on a shifted 4×4 k-mesh. The periodic cell is neutral, with one guest, and the sheet free-standing, with no substrate, metal film or field. Energies are static, with no zero-point or thermal terms, and with collinear spin and no spin–orbit coupling.", "search": "The learned potential PET-MAD-S 1.6 proposed the structures: it dropped the atom on up to ten spots of each face (or of one, where they're alike) and put it at 16 random places in the sheet, all within 2.3 Å of the defect's middle, and relaxed 2 ways through, of which 1 had its minima relaxed in DFT. The minima and tops given here were then relaxed in r²SCAN+rVV10, with every atom free and the cell fixed, the tops by a climbing elastic band. The atom was also dropped into the widest channel in r²SCAN+rVV10 itself. The path is the lowest over all those hops, which may be joined through copies by symmetry. Hops that looked far lower than the highest weren't climbed. No path was tried on which the atom stays behind in place of one of the sheet's, so a lower route may exist.", "lab_check": "The barriers are unchecked, as we found no measured one for a metal's passage through a known opening. Against related measurements, mostly on supported sheets or bulk crystals, r²SCAN+rVV10 missed two of our marks. Taking a top under the free atom's energy plus 0.3 eV as passable, it gave 4 of 5 reported outcomes (3 of them inferred with DFT's help), but not the only one that was blocked, Au at bilayer silica. For K on graphene it gave a binding 46% (0.46 eV) stronger, and a height just over 7% lower, than those on graphite, against marks of 25% and 7%. It met our marks on 6 bond lengths in graphene's holes (1.2% off on average; 4 are EXAFS fits of N-doped carbon powders) and on adatoms' sites and magnetism (5 of 6 right, but not Co's site).", "known_errors": "The search can miss a lower path or minimum. A second one, with other random starts and twice the effort, moved 5 of 58 random cases' barriers by over 0.1 eV: one down by 0.4 eV (53%), and four up by 8 to 14%. Another learned potential led DFT to a barrier over 0.1 eV lower in 2 of 27 (by 4 to 5%), and to such a deeper minimum in 1 of 28 (by 7% of its binding). Cells about twice as large moved 10 barriers by 0.05 eV on average (1.5% of their mean, but 45% of the smallest), and their binding energies by up to 7%, though the cases that depend most on the k-mesh weren't among them. In 4 cases VASP, on the same structures, differed by up to 0.02 eV in the barrier (at most 8%) and up to 0.13 eV in the binding energy (29% of that one).", "definitions": "A minimum counts if the guest has pulled none of the sheet's atoms from its place and lies within 3.1 Å of the defect's axis, or else only where no other was found. A landing is the lowest such one that an atom dropped from that side relaxed into, which can lie within the sheet, or at which the proposed paths stopped at over 0.5 Å from the middle on that side, if the way from there has the same top. A barrier is the path's top over that landing, so it leaves out the energy to get away again afterwards. The binding energy is the free atom's and the empty sheet's, less that of the deepest minimum that counts, which needn't lie on the path. A height is over the sheet's middle plane, as that lies about the atom. The solid metal is hcp Ru.", "empty_sheet": {"cell": "C66F6", "unstrained_lattice_constant_A": 2.455, "faces_are_alike": true, "widest_straight_channel_radius_to_the_nuclei_A": 1.74, "buckling_A": 0.48, "cell_moment_muB": {"r²SCAN+rVV10": 0.0, "HSE06+rVV10": 0.0, "rev-vdW-DF2": 0.0, "RPBE": 0.0}, "work_function_of_the_upper_face_eV": 4.32, "about": "This is the lowest form that was found from starts near the plain cut. One whose atoms have hopped to other sites could be lower.", "largest_move_as_the_opening_relaxed_A": 0.26}, "free_atom_moment_muB": {"r²SCAN+rVV10": 4.0, "HSE06+rVV10": 4.0, "rev-vdW-DF2": 4.0, "RPBE": 4.0}, "outcome": "A trap lies on the path, out of which the atom has to climb about 5.1 eV in r²SCAN+rVV10, more than the barrier from above. The highest hop stays outside the sheet, on one face, so the crossing itself is easier than the barrier.", "energies": {"barrier_from_above_eV": {"r²SCAN+rVV10": 1.22, "HSE06+rVV10": 1.53, "rev-vdW-DF2": 1.14, "RPBE": 1.14}, "binding_energy_eV": {"r²SCAN+rVV10": 1.6, "HSE06+rVV10": 1.37, "rev-vdW-DF2": 1.85, "RPBE": 1.02}, "top_over_the_free_atom_eV": {"r²SCAN+rVV10": -0.38, "HSE06+rVV10": 0.17, "rev-vdW-DF2": -0.71, "RPBE": 0.12}, "deepest_minimum_over_the_solid_metal_eV": {"r²SCAN+rVV10": 5.07}, "top_over_the_solid_metal_eV": {"r²SCAN+rVV10": 6.29}, "deepest_minimum_over_an_adatom_on_the_perfect_sheet_eV": {"r²SCAN+rVV10": -0.16, "HSE06+rVV10": -0.01, "rev-vdW-DF2": -0.02, "RPBE": -0.1}, "top_over_an_adatom_on_the_perfect_sheet_eV": {"r²SCAN+rVV10": 1.06, "HSE06+rVV10": 1.53, "rev-vdW-DF2": 1.11, "RPBE": 1.04}}, "agreement": {"barrier_from_above": "The 4 functionals span 0.39 eV (32% of r²SCAN+rVV10's value), and agree on the sign.", "binding_energy": "The 4 functionals span 0.83 eV (52% of r²SCAN+rVV10's value), and agree on the sign.", "top_over_the_free_atom": "The 4 functionals span 0.88 eV (232% of r²SCAN+rVV10's value), and differ in sign."}, "landing_from_above": {"height_A": 1.87, "nearest_neighbours_A": {"C": [2.02, 2.25, 2.25]}, "guest_hirshfeld_moment_muB": 1.92, "guest_bader_charge_e": 0.54, "largest_move_of_a_sheet_atom_A": 0.22, "cell_moment_muB": {"r²SCAN+rVV10": 2.0, "HSE06+rVV10": 2.0, "rev-vdW-DF2": 2.0, "RPBE": 2.0}, "work_function_of_the_upper_face_eV": 3.76}, "top_of_the_path": {"height_A": 1.81, "nearest_neighbours_A": {"C": [1.99, 2.26, 2.38], "F": [2.1]}, "guest_hirshfeld_moment_muB": 2.15, "guest_bader_charge_e": 0.73, "largest_move_of_a_sheet_atom_A": 0.41, "cell_moment_muB": {"r²SCAN+rVV10": 2.0, "HSE06+rVV10": 2.0, "rev-vdW-DF2": 2.0, "RPBE": 2.01}, "work_function_of_the_upper_face_eV": 4.04, "energy_of_bending_the_sheet_alone_eV": 2.4}, "lower_minimum_with_an_atom_of_the_sheet_out_of_its_place": {"under_the_deepest_that_counts_eV": 3.91, "height_A": 0.0, "from_the_axis_A": 1.13, "nearest_neighbours_A": {"F": [1.88, 1.88], "C": [1.97, 1.97]}, "sheet_bonds_opened": ["C–F from 1.33 to 2.71 Å", "C–F from 1.33 to 2.70 Å"]}, "lower_minimum_away_from_the_opening": {"under_the_deepest_that_counts_eV": 0.11, "height_A": 1.74, "from_the_axis_A": 4.47, "nearest_neighbours_A": {"C": [2.06, 2.24, 2.25, 2.25, 2.29, 2.3]}}, "path": {"about": "From above to below, in r²SCAN+rVV10, without the finer mesh. Energies count from the landing from above, and the images' include the smearing's entropy.", "steps": [{"minimum_eV": 0.0, "height_A": 1.87, "nearest_neighbours_A": {"C": [2.02, 2.25, 2.25]}}, {"hop": "climbed", "top_eV": 1.22, "images_height_A": [1.87, 1.81, 1.53, 1.18, 1.26], "images_eV": [0.0, 1.22, 0.17, -1.69, -1.91], "images_cell_moment_muB": [2.0, 2.0, 2.0, 0.0, 0.0]}, {"minimum_eV": -1.91, "height_A": 1.26, "nearest_neighbours_A": {"C": [1.87, 2.04, 2.16, 2.21], "F": [1.88]}}, {"hop": "not climbed, as it looked far lower than the highest"}, {"minimum_eV": -3.91, "height_A": 0.0, "nearest_neighbours_A": {"F": [1.88, 1.88], "C": [1.97, 1.97]}}, {"hop": "climbed", "top_eV": -1.3, "images_height_A": [0.0, -0.25, -0.88, -1.21, -1.26], "images_eV": [-3.91, -3.42, -1.3, -1.8, -1.91], "images_cell_moment_muB": [2.0, 2.0, 2.0, 0.0, 0.0]}, {"minimum_eV": -1.91, "height_A": -1.26, "nearest_neighbours_A": {"C": [1.87, 2.04, 2.16, 2.21], "F": [1.88]}}, {"hop": "a copy of another by symmetry", "top_eV": 1.22, "images_height_A": [-1.26, -1.18, -1.53, -1.81, -1.87], "images_eV": [-1.91, -1.69, 0.17, 1.22, 0.0], "images_cell_moment_muB": [0.0, 0.0, 2.0, 2.0, 2.0]}, {"minimum_eV": 0.0, "height_A": -1.87, "nearest_neighbours_A": {"C": [2.02, 2.25, 2.25]}}], "crosses_this_far_from_the_axis_A": 1.1}, "structures": {"about": "Cartesian positions in Å, from r²SCAN+rVV10, of the guest and of 24 of the sheet's atoms about its way.", "cell": [[14.728, 0.0, 0.0], [-7.364, 12.755, 0.0], [0.0, 0.0, 14.0]], "empty": ["C 0.00 2.94 0.24", "C 2.47 -2.84 0.01", "C 3.69 -3.55 -0.11", "C 2.54 -1.47 0.24", "C 2.54 1.47 -0.24", "C 3.69 0.72 -0.01", "C 3.69 -0.72 0.01", "C -3.69 -3.55 -0.11", "C -3.69 0.72 -0.01", "C -1.23 -4.97 0.11", "C -2.47 -2.84 0.01", "C -1.23 -3.56 -0.01", "C -3.69 -0.72 0.01", "C -2.54 -1.47 0.24", "C -2.54 1.47 -0.24", "C 1.23 -4.97 0.11", "C 0.00 -2.94 -0.24", "C 1.23 -3.56 -0.01", "F -1.50 -0.87 0.82", "F -1.50 0.87 -0.82", "F 0.00 1.74 0.82", "F 1.50 0.87 -0.82", "F 1.50 -0.87 0.82", "F 0.00 -1.74 -0.82"], "landing_from_above": ["Ru 0.01 -2.69 1.82", "C 0.00 2.94 0.21", "C 2.48 -2.84 0.07", "C 3.70 -3.55 -0.07", "C 2.56 -1.47 0.23", "C 2.54 1.47 -0.28", "C 3.70 0.72 -0.05", "C 3.70 -0.71 -0.01", "C -3.70 -3.55 -0.05", "C -3.70 0.72 -0.03", "C -1.23 -4.98 0.18", "C -2.48 -2.84 0.09", "C -1.22 -3.54 0.14", "C -3.70 -0.71 0.01", "C -2.56 -1.47 0.25", "C -2.55 1.47 -0.26", "C 1.23 -4.98 0.17", "C 0.00 -2.88 -0.19", "C 1.22 -3.54 0.13", "F -1.49 -0.85 0.82", "F -1.51 0.86 -0.84", "F 0.00 1.73 0.79", "F 1.50 0.87 -0.85", "F 1.49 -0.85 0.80", "F -0.01 -1.82 -1.02"], "top_of_the_path": ["Ru 0.14 -2.56 1.74", "C 0.00 2.94 0.32", "C 2.48 -2.85 -0.20", "C 3.70 -3.56 -0.19", "C 2.54 -1.47 -0.15", "C 2.53 1.46 -0.22", "C 3.70 0.72 -0.11", "C 3.69 -0.71 -0.17", "C -3.69 -3.54 0.01", "C -3.69 0.72 0.00", "C -1.22 -4.97 0.18", "C -2.48 -2.83 0.17", "C -1.22 -3.54 0.21", "C -3.70 -0.71 0.05", "C -2.56 -1.46 0.32", "C -2.53 1.47 -0.22", "C 1.24 -4.97 0.02", "C -0.01 -2.87 -0.22", "C 1.24 -3.56 -0.11", "F -1.50 -0.82 0.87", "F -1.48 0.87 -0.77", "F -0.02 1.76 0.92", "F 1.45 0.85 -0.69", "F 1.43 -1.00 1.20", "F -0.11 -1.80 -1.06"]}, "run_times": ["relaxation with r²SCAN+rVV10 in our DFT code (2 atoms): 4 s on 8 vCPUs (AMD EPYC).", "starting structures, relaxed by the learned potential PET-MAD-S 1.6 (72 atoms): 56 s on 4 vCPUs (AMD EPYC).", "r²SCAN+rVV10 relaxations in our DFT code, with searches for lower electronic states, 17 runs (72 to 73 atoms): 156 to 831 s each on 16 vCPUs (AMD EPYC).", "a search for resting places and paths, by the learned potential PET-MAD-S 1.6 (73 atoms): 682 s on 8 vCPUs (AMD EPYC).", "r²SCAN+rVV10 climbing elastic band in our DFT code, with a search for lower electronic states at its top, 2 runs (73 atoms): 828 to 1,836 s each on 16 vCPUs (AMD EPYC).", "single points in our DFT code, with searches for lower electronic states, by r²SCAN+rVV10, rev-vdW-DF2, RPBE, 4 runs (1 to 73 atoms): 85 to 569 s each on 16 vCPUs (AMD EPYC).", "HSE06+rVV10 single point in our DFT code, started from r²SCAN+rVV10's, with searches for lower electronic states, 3 runs (1 to 73 atoms): 16 to 57 s each on one H200.", "single points in our DFT code, with searches for lower electronic states, by r²SCAN+rVV10 (72 atoms): 96 s on 16 vCPUs (AMD EPYC).", "HSE06+rVV10 single point in our DFT code, started from r²SCAN+rVV10's, with searches for lower electronic states (72 atoms): 44 s on one H100.", "r²SCAN+rVV10 relaxation of the solid metal in our DFT code (2 atoms): 18 s on 8 vCPUs (AMD EPYC)."]}